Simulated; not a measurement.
{"formula": "Na3OsBr8", "space_group": "C222", "property": "band gap", "method": {"name": "HSE06, without phonons or spin–orbit coupling", "program": "dft", "known_error": "In our one test on a magnet of a 4d or 5d metal HSE06's gap was about 2 eV wider than the measured one, and in 44 magnetic insulators of 3d metals it missed by 0.7 eV on average."}, "notes": ["Whether the gap is direct is judged in the zone of the magnetic cell, which is twice as large as the crystal's primitive cell and folds its bands.", "HSE06 with spin–orbit coupling isn't set up here for magnets.", "Spin–orbit coupling, which is left out, may change this gap.", "The remaining notes are on the crystal's structure and ground state.", "Without a U, r²SCAN+rVV10 can turn an insulating oxide or halide with moments into a metal.", "The magnetic orders were compared without spin–orbit coupling, which is strong on Os, and can change which is lowest.", "r²SCAN+rVV10 can give a metal moments that are too large, or that the real one lacks, and can choose the wrong order."], "caution": "The crystal's structure or ground state is in some doubt; see the notes after the results.", "structure": {"cell": {"a": 7.849, "b": 10.825, "c": 8.388}, "sites": [["Na", "2a", 0, 0, 0], ["Na", "4k", 0.25, 0.25, 0.7709], ["Os", "2d", 0, 0, 0.5], ["Br", "4g", 0, 0.263, 0], ["Br", "4h", 0, 0.2285, 0.5], ["Br", "8l", 0.2261, 0.0094, 0.2934]], "relaxed_in": "r²SCAN+rVV10", "starting_structure": "a calculated one from the Alexandria database"}, "values": {"band_gap_eV": 0.34, "gap_type": "direct", "least_direct_gap_eV": 0.34, "band_gap_with_spin_orbit_eV": null}, "ground_state": {"method": "r²SCAN+rVV10", "program": "dft", "energy_above_hull_meV_per_atom": 86, "band_gap_eV": 0.0, "band_gap_with_spin_orbit_eV": 0.0, "magnetic_order": "antiferromagnetic", "kind_of_order_is_decided_in_this_method": false}, "notes_on_the_results": {"notes": ["The remaining notes are on the crystal's structure and ground state.", "The magnetic order is undecided, since the lowest states are too close to rank with confidence.", "Spin–orbit coupling takes the ground state's density of states at the Fermi level from 0.40 to 0.59 per eV per atom. So large a change may come from a sharp peak, and is then unreliable."]}, "run_times": {"this_property": ["HSE06 single point with band energies, 3 runs (24 atoms, 3×3×3 k-mesh, spin-polarised): from 72 s (bands at 7 k-points) to 89 s (bands at 10 k-points) on 32 vCPUs, summing to 4.1 min.", "PBEsol+U single point, 5 runs (24 atoms, 4 k-points, spin-polarised): 15 to 39 s each on 4 vCPUs, summing to 2.1 min.", "PBEsol+U search for the lowest filling of the orbitals (24 atoms, 4 k-points, spin-polarised, light settings): 97 s on 4 vCPUs (AMD EPYC).", "PBEsol+U single point (24 atoms, 4 k-points, spin-polarised): 31 s on 4 vCPUs (Intel Xeon).", "Together these used 2.5 vCPU-hours."]}}